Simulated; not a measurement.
{"series": "Cu(hfac)(cod)* → Cu(cyclo[CH2CH2CHCHCH2CHCHCH])(hfac)* + H* (cod is 1,5-cyclooctadiene, C8H12) (hfac is hexafluoroacetylacetonate, C5HO2F6) on θ-CuAl₂(001)", "what_changes": "the layer that covers the face", "about": "These values are gathered from the members' own records, and the series may have further members that aren't given here. A pair of members is compared in the methods that have both. The methods disagree on it if two put it in opposite orders, each by more than any stated margin, and it's otherwise too close to tell if one is within that margin. Signs are counted likewise. A percentage is null where the mean size is within the margin. Agreement between methods doesn't show that they're right.", "quantities": [{"quantity": "the top above the free molecule, in eV", "methods_and_checks": ["Plane-wave PAW DFT. rev-vdW-DF2 made the structures and vibrations, from starts that learned potentials proposed, and r²SCAN+rVV10, optB88-vdW and RPBE are single points on those structures. optB88-vdW is close kin to rev-vdW-DF2, so their agreement shows little. RPBE has no dispersion, so it binds large fragments too weakly, to the slab and to each other. A star marks what is adsorbed. Energies are electronic, with no zero-point energy unless they say so. PET-MAD ran with D3 dispersion. A covered cell keeps its whole layer, and no barrier to getting through that is counted. Against 15 barriers of small molecules on Ru, Rh, Ir and NiAl, derived from measurements (three are those of functionals that match molecular beams, one of them RPBE), the mean absolute error was 0.41 eV (46% of the mean size) in rev-vdW-DF2, 0.50 (55%) in r²SCAN+rVV10, 0.35 (39%) in optB88-vdW and 0.16 (18%) in RPBE. On average rev-vdW-DF2 put the 7 from the gas 0.56 eV (77%) too low, the 5 splittings on the surface 0.29 eV (31%) too low and the 3 recombinations 0.28 eV (22%) too high. In rev-vdW-DF2, 29 differences between them of over 0.2 eV (0.87 on average) were 58% off, and 86% had the right sign. So rev-vdW-DF2 missed our pass mark (0.2 eV and 25%, with differences under 50% off and 85% right in sign). RPBE met it. Trends between faces are barely tested. No measured case had a halogen, a precursor or a large ligand, or was on Mo or a silicide. That check is of clean faces. Among spectators only two values were checked, water's binding among O on Ru and CO's barrier to burning among O on Rh (with 0.44 of a layer, against the measured 0.5), and the mean absolute error was 0.18 eV (20% of the mean size) in rev-vdW-DF2, 0.33 (37%) in r²SCAN+rVV10, 0.18 (21%) in optB88-vdW and 0.27 (30%) in RPBE. These are too few for a pass."], "members": [{"member": "none", "r²SCAN+rVV10": -1.77, "optB88-vdW": -2.22, "RPBE": 0.27}, {"member": "CH3CH(CH2)CH3*, 3 in the cell, or 1.6 a nm² (CH3CH(CH2)CH3 is isobutyl, C4H9)", "note": "Its own record lists doubts. ", "rev-vdW-DF2": -1.97, "r²SCAN+rVV10": -2.06, "optB88-vdW": -2.43, "RPBE": 1.01}, {"member": "hfac*, 3 in the cell, or 1.6 a nm² (hfac is hexafluoroacetylacetonate, C5HO2F6)", "note": "Its own record lists doubts. ", "rev-vdW-DF2": -0.7, "r²SCAN+rVV10": -0.91, "optB88-vdW": -1.3, "RPBE": 2.79}, {"member": "C2H5*, 7 in the cell, or 3.8 a nm²", "note": "Its own record lists doubts. ", "rev-vdW-DF2": -0.87, "r²SCAN+rVV10": -1.21, "optB88-vdW": -1.38, "RPBE": 2.7}, {"member": "CH3*, 7 in the cell, or 3.8 a nm²", "note": "Its own record lists doubts.", "rev-vdW-DF2": -1.54, "r²SCAN+rVV10": -1.65, "optB88-vdW": -2.06, "RPBE": 1.47}, {"member": "H*, 25 in the cell, or 13.7 a nm²", "note": "Its own record lists doubts. ", "rev-vdW-DF2": -1.17, "r²SCAN+rVV10": -1.38, "optB88-vdW": -1.59, "RPBE": 1.55}, {"member": "Al*, 29 in the cell, or 15.9 a nm²", "note": "Its own record lists doubts.", "rev-vdW-DF2": -1.33, "r²SCAN+rVV10": -1.43, "optB88-vdW": -1.7, "RPBE": 0.96}, {"member": "Cu*, 40 in the cell, or 21.9 a nm²", "note": "Its own record lists doubts. ", "r²SCAN+rVV10": -1.93, "optB88-vdW": -1.14, "RPBE": 1.2}]}]}